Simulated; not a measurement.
{"formula": "RbKB2Br8", "space_group": "R-3", "property": "relaxed structure and formation energy", "method": {"name": "r²SCAN+rVV10", "program": "dft"}, "notes": ["A learned potential took the relaxation's first steps, and DFT finished it. No distortion of lower symmetry was looked for, except any that an order of spins or orbitals brings, so the crystal may be unstable against one.", "The hull is built from a list of measured and predicted phases of these elements, in the same method. Most of those were relaxed by a learned potential and then loosely by DFT, which in a few left the potential's cell as it was.", "A label such as Br1 counts that element's sites, in the structure's order.", "Our list of phases has no other structure of this formula, so none was compared.", "The gap of a halide in r²SCAN+rVV10 is typically 25 to 35% too narrow, by our tests."], "structure": {"cell": {"a": 6.638, "c": 28.656}, "sites": [["Rb", "3a", 0, 0, 0], ["K", "3b", 0, 0, 0.5], ["B", "6c", 0, 0, 0.2579], ["Br", "6c", 0, 0, 0.3281], ["Br", "18f", 0.0199, 0.4142, 0.4327]], "relaxed_in": "r²SCAN+rVV10", "before_relaxation": {"source": "a calculated one from the Alexandria database", "space_group": "R-3", "cell": {"a": 6.862, "c": 30.416}, "sites": [["Rb", "3a", 0, 0, 0], ["K", "3b", 0, 0, 0.5], ["B", "6c", 0, 0, 0.2556], ["Br", "6c", 0, 0, 0.3223], ["Br", "18f", 0.0265, 0.4233, 0.4331]]}}, "values": {"formation_energy_eV_per_atom": -1.068, "energy_above_hull_meV_per_atom": 1, "cohesive_energy_eV_per_atom": 3.25, "band_gap_eV": 5.18, "gap_is_direct": true, "least_direct_gap_eV": 5.18, "density_g_per_cm3": 3.58, "volume_Å3_per_atom": 30.37, "magnetic_order": "none", "dimensions_of_bonding": 3, "is_polar": false, "nearest_neighbours_Å": {"B–Br": 2.01, "K–Br": 3.31, "Rb–Br": 3.55}, "neighbours": {"Rb": "12 Br (6 at 3.55 and 6 at 3.84 Å) [RbBr₁₂ cuboctahedron]", "K": "6 Br at 3.31 Å [KBr₆ octahedron]", "B": "4 Br (1 at 2.01 and 3 at 2.03 Å)", "Br1": "1 B at 2.01 Å and 3 Rb at 3.84 Å", "Br2": "1 B at 2.03 Å, 1 K at 3.31 Å and 1 Rb at 3.55 Å"}, "lowest_mixture_of_other_formulas": [{"formula": "KBBr4", "space_group": "R3c", "share_of_atoms": 0.5, "formation_energy_eV_per_atom": -1.06, "structure_is_by_analogy": true}, {"formula": "RbBBr4", "space_group": "Pnma", "share_of_atoms": 0.5, "formation_energy_eV_per_atom": -1.079, "structure_is_by_analogy": true}], "energy_above_that_mixture_meV_per_atom": 1}, "notes_on_the_results": {"notes": ["The formation energy is relative to bcc Rb, bcc K, α-rhombohedral B and solid Br₂.", "The relaxed crystal is itself among the listed phases, one from Alexandria.", "No moments survive from a start with parallel spins.", "The band gap is direct, at Γ."], "on_the_method": {"known_error": "On compounds with a large volume per atom in our tests, it missed measured formation enthalpies by 0.06 eV per atom and volumes by 1.7% on average. Its competing phases and elements may have used any of our builds. Put on one zero, their energies agreed within 0.13 meV per atom in nine of ten, but about one magnetic run in fifty ended in another state."}}, "run_times": {"relaxation_and_ground_state": ["The learned potential PET-MAD, first guess at the structure, which DFT may not use (12 atoms): 10 s on 4 vCPUs (Intel Xeon).", "r²SCAN+rVV10 single point, 2 runs (12 atoms): 10 s (108 k-points) and 21 s (32 k-points, spin-polarised) on 4 vCPUs (Intel Xeon).", "r²SCAN+rVV10 relaxation (12 atoms, 32 k-points, 6 steps): 12 s on 16 vCPUs (Intel Xeon).", "r²SCAN+rVV10 single point with band energies (12 atoms, 32 k-points, bands at 50 k-points): 5 s on 16 vCPUs (AMD EPYC).", "r²SCAN+rVV10 single point with band energies (12 atoms, 32 k-points, bands at 3 k-points): 4 s on 4 vCPUs (AMD EPYC).", "Together these used 7.5 vCPU-minutes."]}}